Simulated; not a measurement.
{"formula": "Sn2Nb2O7", "space_group": "C2/m", "property": "effective masses", "method": {"name": "r²SCAN without spin–orbit coupling or phonons, as the bare bands' conductivity masses, averaged over each edge's carriers at 300 K", "program": "The DFT code and BoltzTraP2 26.3.1", "known_error": "In our tests against HSE06 with spin–orbit coupling, r²SCAN's mean masses were 8% off for the electrons of 12 semiconductors and 13% off for the holes of nine, which were mostly too light."}, "notes": ["A carrier's mass is the harmonic mean over directions.", "The distance to the next band is the least at one k-point, among the states within 0.1 eV of the edge.", "Coordinates of k are in the reciprocal axes of the conventional cell.", "The remaining notes are on the crystal's structure and ground state.", "The gap in r²SCAN is typically 20 to 30% too narrow, by our tests."], "values": {"electron_mass_mₑ": 1.4, "electron_masses_by_direction_mₑ": {"at 36° from c": 1.1, "along b": 1.3, "at 36° from the normal to the bc plane": 2.1}, "electron_density_of_states_mass_mₑ": 2.3, "effective_density_of_conduction_states_at_300_K_per_cm3": 9e+19, "conduction_bottom_at": "near k = (0.38, 0, 0.2)", "distance_to_the_next_conduction_band_eV": 0.08, "hole_mass_mₑ": 0.8, "hole_masses_by_direction_mₑ": {"at 9° from the normal to the ab plane": 0.5, "along b": 0.62, "at 9° from a": 6.1}, "hole_density_of_states_mass_mₑ": 1.2, "effective_density_of_valence_states_at_300_K_per_cm3": 3.4e+19, "valence_top_at": "zone-boundary point k = (0, 0, 0.5)", "distance_to_the_next_valence_band_eV": 1.36}, "structure": {"cell": {"a": 8.043, "b": 7.209, "c": 5.433, "beta": 93.94}, "sites": [["Sn", "4g", 0, 0.2641, 0], ["Nb", "4i", 0.2417, 0, 0.5007], ["O", "2c", 0, 0, 0.5], ["O", "4i", 0.3871, 0, 0.7972], ["O", "8j", 0.1977, 0.3111, 0.7021]], "relaxed_in": "r²SCAN", "starting_structure": "a calculated one from the Alexandria database"}, "ground_state": {"method": "r²SCAN", "program": "dft", "energy_above_hull_meV_per_atom": 100, "magnetic_order": "none"}, "run_times": {"this_property": ["r²SCAN single point with band energies, 2 runs (11 atoms, 72 k-points): 5 s (bands at 1 k-point) and 12 s (bands at 109 k-points) on 4 vCPUs (AMD EPYC).", "r²SCAN single point with band energies, 4 runs (11 atoms, 72 k-points): from 9 s to 14 s (both of those: bands at 320 k-points) on 16 vCPUs (AMD EPYC), summing to 43 s.", "BoltzTraP2, band interpolation and Boltzmann transport (11 atoms, 4 bands, 621 irreducible k-points): 7 s on 4 vCPUs (Intel Xeon).", "Together these used 13 vCPU-minutes."]}}